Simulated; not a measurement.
{"formula": "Li3Ho2YTe6", "space_group": "C2/m", "property": "effective masses", "method": {"name": "r²SCAN+rVV10 without spin–orbit coupling or phonons, as the bare bands' conductivity masses, averaged over each edge's carriers at 300 K", "program": "Our DFT code and BoltzTraP2 26.3.1", "known_error": "We have no test with 4f electrons in the core, and in our tests against HSE06 with spin–orbit coupling, r²SCAN's mean masses were 8% off for the electrons of 12 semiconductors and 13% off for the holes of nine, which were mostly too light."}, "notes": ["A carrier's mass is the harmonic mean over directions.", "The distance to the next band is the least at one k-point, among the states within 0.1 eV of the edge.", "Spin–orbit coupling on its heavy atoms can change the masses markedly.", "Real 4f levels, which are left out, can lie within the gap, and then take the place of a band edge.", "Coordinates of k are in the reciprocal axes of the conventional cell.", "The remaining notes are on the crystal's structure and ground state.", "Ho is calculated as trivalent, with its 4f electrons held in the core, so their moment and levels are left out. Its PAW file is pslibrary's, regenerated with an added f projector that was set by agreement with VASP.", "The gap in r²SCAN+rVV10 is typically 20 to 30% too narrow, by our tests.", "With spin–orbit coupling a gap in r²SCAN+rVV10 is usually too narrow, so it needn't be nearer the real one than the gap without.", "The ground state's values with spin–orbit coupling are our DFT code's without it, plus the changes that VASP finds in r²SCAN, since our DFT code can't add it with our PAW files that hold 4f electrons in the core."], "caution": "The crystal's structure or ground state is in some doubt; see the notes after the results.", "values": {"electron_mass_mₑ": 0.4, "electron_masses_by_direction_mₑ": {"along a": 0.36, "along b": 0.37, "normal to the ab plane": 0.49}, "electron_density_of_states_mass_mₑ": 1.1, "effective_density_of_conduction_states_at_300_K_per_cm3": 2.8e+19, "conduction_bottom_at": "zone-boundary point k = (0.5, 0.5, −0.5)", "distance_to_the_next_conduction_band_eV": 0.39, "hole_mass_mₑ": 0.59, "hole_masses_by_direction_mₑ": {"normal to the ab plane": 0.36, "along b": 0.87, "along a": 0.89}, "hole_density_of_states_mass_mₑ": 1.8, "effective_density_of_valence_states_at_300_K_per_cm3": 5.8e+19, "valence_top_at": "near k = (0.1, 0.09, −0.03)", "distance_to_the_next_valence_band_eV": 0.0}, "structure": {"cell": {"a": 7.458, "b": 12.919, "c": 7.436, "beta": 109.48}, "sites": [["Li", "2a", 0, 0, 0], ["Li", "4g", 0, 0.3338, 0], ["Ho", "4h", 0, 0.1667, 0.5], ["Y", "2d", 0, 0.5, 0.5], ["Te", "4i", 0.2496, 0, 0.7543], ["Te", "8j", 0.2479, 0.1675, 0.2458]], "relaxed_in": "r²SCAN+rVV10", "starting_structure": "a calculated one from the Alexandria database"}, "ground_state": {"method": "r²SCAN+rVV10", "program": "our DFT code", "energy_above_hull_meV_per_atom": 0, "magnetic_order_without_4f_moments": "none"}, "notes_on_the_results": {"notes": ["The valence band comes within 0.02 eV of its top at Γ too.", "The remaining notes are on the crystal's structure and ground state.", "The ground state's band edges weren't searched for again with spin–orbit coupling, so its gap with that may be too wide."]}, "run_times": {"this_property": ["Our DFT code, r²SCAN+rVV10 single point with band energies, 6 runs (12 atoms, 3×3×3 k-mesh): from 16 s (bands at 55 k-points) to 56 s (bands at 93 k-points) on 16 vCPUs (Intel Xeon), summing to 3.0 min.", "Our DFT code, r²SCAN+rVV10 single point with band energies (12 atoms, 3×3×3 k-mesh, bands at 1 k-point): 17 s on 4 vCPUs (Intel Xeon).", "BoltzTraP2, band interpolation and Boltzmann transport (12 atoms, 5 bands, 666 irreducible k-points): 27 s on 4 vCPUs (Intel Xeon).", "Together these used 50 vCPU-minutes."]}}